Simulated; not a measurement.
{"formula": "Na3RhF6", "space_group": "P2_1/c", "property": "electric field gradients and quadrupole couplings", "method": {"name": "r²SCAN", "program": "dft", "known_error": "In our tests on 74 crystals, 83 quadrupole couplings of various elements lay typically 10% from the measured ones, and within 25% four times in five, though small ones can be far off."}, "notes": ["The gradients are for atoms at rest. Vzz is the tensor's principal value of largest size. A coupling is the size of eQVzz/h, for the isotope's tabulated quadrupole moment Q (Stone, IAEA, INDC(NDS)-0833, 2021). A site's number counts its element's sites in the structure's order.", "The remaining notes are on the crystal's structure and ground state.", "In our tests on compounds of Rh, Ir, Pd, Pt or Au with oxygen or a halogen, the gap in r²SCAN was typically 30 to 50% narrower than HSE06's, which may itself be too wide."], "caution": "Some of these results are doubtful; see the notes after them.", "values": {"sites": {"Na1": {"Vzz_1e21_V_per_m2": -0.49, "asymmetry": 0.35, "Vzz_axis": "at 20° to its shortest bond (to F)", "isotope": "23Na", "quadrupole_coupling_size_MHz": 1.24, "highest_NQR_line_MHz": 0.632}, "Na2": {"Vzz_1e21_V_per_m2": -0.77, "asymmetry": 0.82, "Vzz_axis": "towards a neighbouring F", "isotope": "23Na", "quadrupole_coupling_size_MHz": 1.93, "highest_NQR_line_MHz": 1.07}, "Rh": {"Vzz_1e21_V_per_m2": -0.97, "asymmetry": 0.58}, "F1": {"Vzz_1e21_V_per_m2": 13.8, "asymmetry": 0.06}, "F2": {"Vzz_1e21_V_per_m2": 14.1, "asymmetry": 0.07}, "F3": {"Vzz_1e21_V_per_m2": 13.8, "asymmetry": 0.09}}}, "structure": {"cell": {"a": 5.475, "b": 5.764, "c": 9.57, "beta": 124.2}, "sites": [["Na", "2a", 0, 0, 0], ["Na", "4e", 0.2222, 0.066, 0.7436], ["Rh", "2d", 0.5, 0, 0.5], ["F", "4e", 0.1478, 0.1808, 0.4431], ["F", "4e", 0.2526, 0.7151, 0.4241], ["F", "4e", 0.3956, 0.0611, 0.2682]], "relaxed_in": "r²SCAN", "starting_structure": "a guess, made by putting other elements into another crystal's structure, and relaxing or resizing it with learned potentials"}, "ground_state": {"method": "r²SCAN", "program": "dft", "energy_above_hull_meV_per_atom": 0, "magnetic_order": "none"}, "notes_on_the_results": {"notes": ["Where the asymmetry is near 1, Vzz's sign and axis say little."]}, "run_times": {"this_property": ["r²SCAN single point with electric field gradients (20 atoms, 150 k-points): 13 s on 16 vCPUs (Intel Xeon)."]}}